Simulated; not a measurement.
{"series": "Core levels after adsorption of RuCpEt(CO)2 on the close-packed faces of bare metals", "what_changes": "the metal", "about": "These values are gathered from the members' own records, and the series may have further members that aren't given here. A pair of members is compared in the methods that have both. The methods disagree on it if two put it in opposite orders, each by more than any stated margin, and it's otherwise too close to tell if one is within that margin. Signs are counted likewise. A percentage is null where the mean size is within the margin. Agreement between methods doesn't show that they're right.", "quantities": [{"quantity": "Ru 3d5/2 binding energy from the Fermi level, in eV", "methods_and_checks": ["Plane-wave PAW DFT in VASP 6.6.1, as the difference of total energies with and without a core hole, corrected on a surface for the hole's periodic images. Each functional takes the same structure, which r²SCAN+rVV10 in our DFT code relaxed, mostly from a learned potential's proposal. Each element's binding energies are tied to one measured line, so the functionals' agreement on their size shows little, and it's their changes between members that test them. The runs have a frozen core, and on our test molecules r²SCAN's 2p shifts of Al, Si, P and S were on average 6 to 7% larger than all-electron PySCF's, by up to 0.6 eV, and some metals' were off by as large a share or more. A small shift whose initial- and final-state parts nearly cancel can be off by a larger one. A member with unlike atoms of an element gives the sort that its note names. Unless the quantity names an element, that atom can be of another element from one member to the next, as the one that binds comes first. Outside metals each face has its own zero, its vacuum level, so a change of binding energy between faces includes that of their potentials, and spectra wouldn't show it as it stands. Members can differ in their site and coverage, and their own records have the known errors."], "members": [{"member": "bare Cu(111)", "note": "3d5/2 of Ru in RuCpEt(CO)2, bonded to 8 C, and to Cu of the surface; its sort is unchecked against measurements", "r²SCAN": 280.74, "RPBE": 280.68, "PBEsol": 280.63}, {"member": "bare Mo(110)", "note": "3d5/2 of Ru in RuCpEt(CO)2, bonded to 8 C, and to Mo of the surface; its sort is unchecked against measurements", "r²SCAN": 280.58, "RPBE": 280.54, "PBEsol": 280.5}, {"member": "bare Ru(0001)", "note": "3d5/2 of Ru in RuCpEt(CO)2, bonded to 8 C; its sort is unchecked against measurements", "r²SCAN": 280.62, "RPBE": 280.58, "PBEsol": 280.54}, {"member": "bare W(110)", "note": "3d5/2 of Ru in RuCpEt(CO)2, bonded to 8 C, and to W of the surface; its sort is unchecked against measurements", "r²SCAN": 280.6, "RPBE": 280.56, "PBEsol": 280.52}], "agreement": {"margin": 0.1, "all methods": {"on_each_member's_sign": {"agree": 4, "disagree": 0}, "on_each_pair's_order": {"agree": 2, "disagree": 0, "too_close_to_tell": 4}}, "RPBE against r²SCAN": {"on_each_member's_sign": {"agree": 4, "disagree": 0}, "on_each_pair's_order": {"agree": 2, "disagree": 0, "too_close_to_tell": 4}, "mean_difference": -0.045, "mean_absolute_difference_as_percent_of_the_mean_size": 0.0, "mean_absolute_difference_in_changes_between_members_as_percent_of_their_mean_size": null}, "PBEsol against r²SCAN": {"on_each_member's_sign": {"agree": 4, "disagree": 0}, "on_each_pair's_order": {"agree": 2, "disagree": 0, "too_close_to_tell": 4}, "mean_difference": -0.0875, "mean_absolute_difference_as_percent_of_the_mean_size": 0.0, "mean_absolute_difference_in_changes_between_members_as_percent_of_their_mean_size": null}}}, {"quantity": "shift from free RuCpEt(CO)2's Ru bonded to 8 C, in eV", "methods_and_checks": ["Plane-wave PAW DFT in VASP 6.6.1, as the difference of total energies with and without a core hole, corrected on a surface for the hole's periodic images. Each functional takes the same structure, which r²SCAN+rVV10 in our DFT code relaxed, mostly from a learned potential's proposal. Each element's binding energies are tied to one measured line, so the functionals' agreement on their size shows little, and it's their changes between members that test them. The runs have a frozen core, and on our test molecules r²SCAN's 2p shifts of Al, Si, P and S were on average 6 to 7% larger than all-electron PySCF's, by up to 0.6 eV, and some metals' were off by as large a share or more. A small shift whose initial- and final-state parts nearly cancel can be off by a larger one. A member with unlike atoms of an element gives the sort that its note names. Unless the quantity names an element, that atom can be of another element from one member to the next, as the one that binds comes first. Outside metals each face has its own zero, its vacuum level, so a change of binding energy between faces includes that of their potentials, and spectra wouldn't show it as it stands. Members can differ in their site and coverage, and their own records have the known errors."], "members": [{"member": "bare Cu(111)", "note": "3d5/2 of Ru in RuCpEt(CO)2, bonded to 8 C, and to Cu of the surface; counted from free RuCpEt(CO)2's Ru bonded to 8 C; its sort is unchecked against measurements", "r²SCAN": -1.69, "RPBE": -1.78, "PBEsol": -1.53}, {"member": "bare Mo(110)", "note": "3d5/2 of Ru in RuCpEt(CO)2, bonded to 8 C, and to Mo of the surface; counted from free RuCpEt(CO)2's Ru bonded to 8 C; its sort is unchecked against measurements", "r²SCAN": -2.06, "RPBE": -2.08, "PBEsol": -1.85}, {"member": "bare Ru(0001)", "note": "3d5/2 of Ru in RuCpEt(CO)2, bonded to 8 C; counted from free RuCpEt(CO)2's Ru bonded to 8 C; its sort is unchecked against measurements", "r²SCAN": -1.61, "RPBE": -1.62, "PBEsol": -1.37}, {"member": "bare W(110)", "note": "3d5/2 of Ru in RuCpEt(CO)2, bonded to 8 C, and to W of the surface; counted from free RuCpEt(CO)2's Ru bonded to 8 C; its sort is unchecked against measurements", "r²SCAN": -1.76, "RPBE": -1.83, "PBEsol": -1.65}], "agreement": {"margin": 0.1, "all methods": {"on_each_member's_sign": {"agree": 4, "disagree": 0}, "on_each_pair's_order": {"agree": 4, "disagree": 0, "too_close_to_tell": 2}}, "RPBE against r²SCAN": {"on_each_member's_sign": {"agree": 4, "disagree": 0}, "on_each_pair's_order": {"agree": 4, "disagree": 0, "too_close_to_tell": 2}, "mean_difference": -0.0475, "mean_absolute_difference_as_percent_of_the_mean_size": 2.7, "mean_absolute_difference_in_changes_between_members_as_percent_of_their_mean_size": 20.4}, "PBEsol against r²SCAN": {"on_each_member's_sign": {"agree": 4, "disagree": 0}, "on_each_pair's_order": {"agree": 4, "disagree": 0, "too_close_to_tell": 2}, "mean_difference": 0.18, "mean_absolute_difference_as_percent_of_the_mean_size": 10.1, "mean_absolute_difference_in_changes_between_members_as_percent_of_their_mean_size": 31.0}}}, {"quantity": "C 1s binding energy from the Fermi level, in eV", "methods_and_checks": ["Plane-wave PAW DFT in VASP 6.6.1, as the difference of total energies with and without a core hole, corrected on a surface for the hole's periodic images. Each functional takes the same structure, which r²SCAN+rVV10 in our DFT code relaxed, mostly from a learned potential's proposal. Each element's binding energies are tied to one measured line, so the functionals' agreement on their size shows little, and it's their changes between members that test them. The runs have a frozen core, and on our test molecules r²SCAN's 2p shifts of Al, Si, P and S were on average 6 to 7% larger than all-electron PySCF's, by up to 0.6 eV, and some metals' were off by as large a share or more. A small shift whose initial- and final-state parts nearly cancel can be off by a larger one. A member with unlike atoms of an element gives the sort that its note names. Unless the quantity names an element, that atom can be of another element from one member to the next, as the one that binds comes first. Outside metals each face has its own zero, its vacuum level, so a change of binding energy between faces includes that of their potentials, and spectra wouldn't show it as it stands. Members can differ in their site and coverage, and their own records have the known errors."], "members": [{"member": "bare Cu(111)", "note": "1s of C in RuCpEt(CO)2, bonded to O and Ru, and to Cu of the surface; its sort is unchecked against measurements", "r²SCAN": 285.94, "RPBE": 285.83, "PBEsol": 286.06}, {"member": "bare Mo(110)", "note": "1s of C in RuCpEt(CO)2, bonded to O and Ru, and to 3 Mo of the surface; its sort is unchecked against measurements", "r²SCAN": 284.64, "RPBE": 284.72, "PBEsol": 284.93}, {"member": "bare Ru(0001)", "note": "1s of C in RuCpEt(CO)2, bonded to O and Ru, and to 3 Ru of the surface; its sort is unchecked against measurements", "r²SCAN": 285.32, "RPBE": 285.32, "PBEsol": 285.52}, {"member": "bare W(110)", "note": "1s of C in RuCpEt(CO)2, bonded to O and Ru, and to 3 W of the surface; its sort is unchecked against measurements", "r²SCAN": 284.63, "RPBE": 284.72, "PBEsol": 284.93}], "agreement": {"margin": 0.1, "all methods": {"on_each_member's_sign": {"agree": 4, "disagree": 0}, "on_each_pair's_order": {"agree": 5, "disagree": 0, "too_close_to_tell": 1}}, "RPBE against r²SCAN": {"on_each_member's_sign": {"agree": 4, "disagree": 0}, "on_each_pair's_order": {"agree": 5, "disagree": 0, "too_close_to_tell": 1}, "mean_difference": 0.015, "mean_absolute_difference_as_percent_of_the_mean_size": 0.0, "mean_absolute_difference_in_changes_between_members_as_percent_of_their_mean_size": 14.8}, "PBEsol against r²SCAN": {"on_each_member's_sign": {"agree": 4, "disagree": 0}, "on_each_pair's_order": {"agree": 5, "disagree": 0, "too_close_to_tell": 1}, "mean_difference": 0.228, "mean_absolute_difference_as_percent_of_the_mean_size": 0.1, "mean_absolute_difference_in_changes_between_members_as_percent_of_their_mean_size": 13.7}}}, {"quantity": "shift from free RuCpEt(CO)2's C bonded to O and Ru, in eV", "methods_and_checks": ["Plane-wave PAW DFT in VASP 6.6.1, as the difference of total energies with and without a core hole, corrected on a surface for the hole's periodic images. Each functional takes the same structure, which r²SCAN+rVV10 in our DFT code relaxed, mostly from a learned potential's proposal. Each element's binding energies are tied to one measured line, so the functionals' agreement on their size shows little, and it's their changes between members that test them. The runs have a frozen core, and on our test molecules r²SCAN's 2p shifts of Al, Si, P and S were on average 6 to 7% larger than all-electron PySCF's, by up to 0.6 eV, and some metals' were off by as large a share or more. A small shift whose initial- and final-state parts nearly cancel can be off by a larger one. A member with unlike atoms of an element gives the sort that its note names. Unless the quantity names an element, that atom can be of another element from one member to the next, as the one that binds comes first. Outside metals each face has its own zero, its vacuum level, so a change of binding energy between faces includes that of their potentials, and spectra wouldn't show it as it stands. Members can differ in their site and coverage, and their own records have the known errors."], "members": [{"member": "bare Cu(111)", "note": "1s of C in RuCpEt(CO)2, bonded to O and Ru, and to Cu of the surface; counted from free RuCpEt(CO)2's C bonded to O and Ru; its sort is unchecked against measurements", "r²SCAN": -1.9, "RPBE": -1.95, "PBEsol": -1.7}, {"member": "bare Mo(110)", "note": "1s of C in RuCpEt(CO)2, bonded to O and Ru, and to 3 Mo of the surface; counted from free RuCpEt(CO)2's C bonded to O and Ru; its sort is unchecked against measurements", "r²SCAN": -3.41, "RPBE": -3.21, "PBEsol": -3.0}, {"member": "bare Ru(0001)", "note": "1s of C in RuCpEt(CO)2, bonded to O and Ru, and to 3 Ru of the surface; counted from free RuCpEt(CO)2's C bonded to O and Ru; its sort is unchecked against measurements", "r²SCAN": -2.32, "RPBE": -2.2, "PBEsol": -1.99}, {"member": "bare W(110)", "note": "1s of C in RuCpEt(CO)2, bonded to O and Ru, and to 3 W of the surface; counted from free RuCpEt(CO)2's C bonded to O and Ru; its sort is unchecked against measurements", "r²SCAN": -3.15, "RPBE": -3.0, "PBEsol": -2.84}], "agreement": {"margin": 0.1, "all methods": {"on_each_member's_sign": {"agree": 4, "disagree": 0}, "on_each_pair's_order": {"agree": 6, "disagree": 0}}, "RPBE against r²SCAN": {"on_each_member's_sign": {"agree": 4, "disagree": 0}, "on_each_pair's_order": {"agree": 6, "disagree": 0}, "mean_difference": 0.105, "mean_absolute_difference_as_percent_of_the_mean_size": 4.8, "mean_absolute_difference_in_changes_between_members_as_percent_of_their_mean_size": 14.6}, "PBEsol against r²SCAN": {"on_each_member's_sign": {"agree": 4, "disagree": 0}, "on_each_pair's_order": {"agree": 6, "disagree": 0}, "mean_difference": 0.312, "mean_absolute_difference_as_percent_of_the_mean_size": 11.6, "mean_absolute_difference_in_changes_between_members_as_percent_of_their_mean_size": 12.1}}}, {"quantity": "O 1s binding energy from the Fermi level, in eV", "methods_and_checks": ["Plane-wave PAW DFT in VASP 6.6.1, as the difference of total energies with and without a core hole, corrected on a surface for the hole's periodic images. Each functional takes the same structure, which r²SCAN+rVV10 in our DFT code relaxed, mostly from a learned potential's proposal. Each element's binding energies are tied to one measured line, so the functionals' agreement on their size shows little, and it's their changes between members that test them. The runs have a frozen core, and on our test molecules r²SCAN's 2p shifts of Al, Si, P and S were on average 6 to 7% larger than all-electron PySCF's, by up to 0.6 eV, and some metals' were off by as large a share or more. A small shift whose initial- and final-state parts nearly cancel can be off by a larger one. A member with unlike atoms of an element gives the sort that its note names. Unless the quantity names an element, that atom can be of another element from one member to the next, as the one that binds comes first. Outside metals each face has its own zero, its vacuum level, so a change of binding energy between faces includes that of their potentials, and spectra wouldn't show it as it stands. Members can differ in their site and coverage, and their own records have the known errors."], "members": [{"member": "bare Cu(111)", "note": "1s of O in RuCpEt(CO)2, bonded to C; its sort is unchecked against measurements", "r²SCAN": 531.71, "RPBE": 531.65, "PBEsol": 531.75}, {"member": "bare Mo(110)", "note": "1s of O in RuCpEt(CO)2, bonded to C, and to 2 Mo of the surface; its sort is unchecked against measurements", "r²SCAN": 531.38, "RPBE": 531.41, "PBEsol": 531.6}, {"member": "bare Ru(0001)", "note": "1s of O in RuCpEt(CO)2, bonded to C, and to Ru of the surface; its sort is unchecked against measurements", "r²SCAN": 530.85, "RPBE": 530.85, "PBEsol": 531.0}, {"member": "bare W(110)", "note": "1s of O in RuCpEt(CO)2, bonded to C, and to 2 W of the surface; its sort is unchecked against measurements", "r²SCAN": 531.47, "RPBE": 531.52, "PBEsol": 531.7}], "agreement": {"margin": 0.1, "all methods": {"on_each_member's_sign": {"agree": 4, "disagree": 0}, "on_each_pair's_order": {"agree": 4, "disagree": 0, "too_close_to_tell": 2}}, "RPBE against r²SCAN": {"on_each_member's_sign": {"agree": 4, "disagree": 0}, "on_each_pair's_order": {"agree": 5, "disagree": 0, "too_close_to_tell": 1}, "mean_difference": 0.005, "mean_absolute_difference_as_percent_of_the_mean_size": 0.0, "mean_absolute_difference_in_changes_between_members_as_percent_of_their_mean_size": 13.5}, "PBEsol against r²SCAN": {"on_each_member's_sign": {"agree": 4, "disagree": 0}, "on_each_pair's_order": {"agree": 4, "disagree": 0, "too_close_to_tell": 2}, "mean_difference": 0.16, "mean_absolute_difference_as_percent_of_the_mean_size": 0.0, "mean_absolute_difference_in_changes_between_members_as_percent_of_their_mean_size": 24.0}}}, {"quantity": "shift from free RuCpEt(CO)2's O bonded to C, in eV", "methods_and_checks": ["Plane-wave PAW DFT in VASP 6.6.1, as the difference of total energies with and without a core hole, corrected on a surface for the hole's periodic images. Each functional takes the same structure, which r²SCAN+rVV10 in our DFT code relaxed, mostly from a learned potential's proposal. Each element's binding energies are tied to one measured line, so the functionals' agreement on their size shows little, and it's their changes between members that test them. The runs have a frozen core, and on our test molecules r²SCAN's 2p shifts of Al, Si, P and S were on average 6 to 7% larger than all-electron PySCF's, by up to 0.6 eV, and some metals' were off by as large a share or more. A small shift whose initial- and final-state parts nearly cancel can be off by a larger one. A member with unlike atoms of an element gives the sort that its note names. Unless the quantity names an element, that atom can be of another element from one member to the next, as the one that binds comes first. Outside metals each face has its own zero, its vacuum level, so a change of binding energy between faces includes that of their potentials, and spectra wouldn't show it as it stands. Members can differ in their site and coverage, and their own records have the known errors."], "members": [{"member": "bare Cu(111)", "note": "1s of O in RuCpEt(CO)2, bonded to C; counted from free RuCpEt(CO)2's O bonded to C; its sort is unchecked against measurements", "r²SCAN": -2.23, "RPBE": -2.36, "PBEsol": -2.14}, {"member": "bare Mo(110)", "note": "1s of O in RuCpEt(CO)2, bonded to C, and to 2 Mo of the surface; counted from free RuCpEt(CO)2's O bonded to C; its sort is unchecked against measurements", "r²SCAN": -2.76, "RPBE": -2.75, "PBEsol": -2.46}, {"member": "bare Ru(0001)", "note": "1s of O in RuCpEt(CO)2, bonded to C, and to Ru of the surface; counted from free RuCpEt(CO)2's O bonded to C; its sort is unchecked against measurements", "r²SCAN": -2.9, "RPBE": -2.9, "PBEsol": -2.63}, {"member": "bare W(110)", "note": "1s of O in RuCpEt(CO)2, bonded to C, and to 2 W of the surface; counted from free RuCpEt(CO)2's O bonded to C; its sort is unchecked against measurements", "r²SCAN": -2.41, "RPBE": -2.43, "PBEsol": -2.2}], "agreement": {"margin": 0.1, "all methods": {"on_each_member's_sign": {"agree": 4, "disagree": 0}, "on_each_pair's_order": {"agree": 5, "disagree": 0, "too_close_to_tell": 1}}, "RPBE against r²SCAN": {"on_each_member's_sign": {"agree": 4, "disagree": 0}, "on_each_pair's_order": {"agree": 5, "disagree": 0, "too_close_to_tell": 1}, "mean_difference": -0.035, "mean_absolute_difference_as_percent_of_the_mean_size": 1.6, "mean_absolute_difference_in_changes_between_members_as_percent_of_their_mean_size": 18.6}, "PBEsol against r²SCAN": {"on_each_member's_sign": {"agree": 4, "disagree": 0}, "on_each_pair's_order": {"agree": 5, "disagree": 0, "too_close_to_tell": 1}, "mean_difference": 0.217, "mean_absolute_difference_as_percent_of_the_mean_size": 8.4, "mean_absolute_difference_in_changes_between_members_as_percent_of_their_mean_size": 29.2}}}, {"quantity": "shift from free RuCpEt(CO)2's C bonded to H, 2 C and Ru, in eV", "methods_and_checks": ["Plane-wave PAW DFT in VASP 6.6.1, as the difference of total energies with and without a core hole, corrected on a surface for the hole's periodic images. Each functional takes the same structure, which r²SCAN+rVV10 in our DFT code relaxed, mostly from a learned potential's proposal. Each element's binding energies are tied to one measured line, so the functionals' agreement on their size shows little, and it's their changes between members that test them. The runs have a frozen core, and on our test molecules r²SCAN's 2p shifts of Al, Si, P and S were on average 6 to 7% larger than all-electron PySCF's, by up to 0.6 eV, and some metals' were off by as large a share or more. A small shift whose initial- and final-state parts nearly cancel can be off by a larger one. A member with unlike atoms of an element gives the sort that its note names. Unless the quantity names an element, that atom can be of another element from one member to the next, as the one that binds comes first. Outside metals each face has its own zero, its vacuum level, so a change of binding energy between faces includes that of their potentials, and spectra wouldn't show it as it stands. Members can differ in their site and coverage, and their own records have the known errors."], "members": [{"member": "bare Cu(111)", "note": "1s of C in RuCpEt(CO)2, bonded to H, 2 C and Ru; counted from free RuCpEt(CO)2's C bonded to H, 2 C and Ru; its own record has a doubt; its sort is unchecked against measurements", "r²SCAN": -0.63, "RPBE": -0.8, "PBEsol": -0.63}, {"member": "bare Mo(110)", "note": "1s of C in RuCpEt(CO)2, bonded to H, 2 C and Ru; counted from free RuCpEt(CO)2's C bonded to H, 2 C and Ru; its sort is unchecked against measurements", "r²SCAN": -1.35, "RPBE": -1.44, "PBEsol": -1.28}, {"member": "bare Ru(0001)", "note": "1s of C in RuCpEt(CO)2, bonded to H, 2 C and Ru; counted from free RuCpEt(CO)2's C bonded to H, 2 C and Ru; its sort is unchecked against measurements", "r²SCAN": -1.14, "RPBE": -1.25, "PBEsol": -1.07}, {"member": "bare W(110)", "note": "1s of C in RuCpEt(CO)2, bonded to H, 2 C and Ru; counted from free RuCpEt(CO)2's C bonded to H, 2 C and Ru; its own record has a doubt; its sort is unchecked against measurements", "r²SCAN": -0.94, "RPBE": -1.06, "PBEsol": -0.95}], "agreement": {"margin": 0.1, "all methods": {"on_each_member's_sign": {"agree": 4, "disagree": 0}, "on_each_pair's_order": {"agree": 6, "disagree": 0}}, "RPBE against r²SCAN": {"on_each_member's_sign": {"agree": 4, "disagree": 0}, "on_each_pair's_order": {"agree": 6, "disagree": 0}, "mean_difference": -0.123, "mean_absolute_difference_as_percent_of_the_mean_size": 12.1, "mean_absolute_difference_in_changes_between_members_as_percent_of_their_mean_size": 10.6}, "PBEsol against r²SCAN": {"on_each_member's_sign": {"agree": 4, "disagree": 0}, "on_each_pair's_order": {"agree": 6, "disagree": 0}, "mean_difference": 0.0325, "mean_absolute_difference_as_percent_of_the_mean_size": 3.7, "mean_absolute_difference_in_changes_between_members_as_percent_of_their_mean_size": 13.1}}}, {"quantity": "shift from free RuCpEt(CO)2's C bonded to 2 H, C and Ru, in eV", "methods_and_checks": ["Plane-wave PAW DFT in VASP 6.6.1, as the difference of total energies with and without a core hole, corrected on a surface for the hole's periodic images. Each functional takes the same structure, which r²SCAN+rVV10 in our DFT code relaxed, mostly from a learned potential's proposal. Each element's binding energies are tied to one measured line, so the functionals' agreement on their size shows little, and it's their changes between members that test them. The runs have a frozen core, and on our test molecules r²SCAN's 2p shifts of Al, Si, P and S were on average 6 to 7% larger than all-electron PySCF's, by up to 0.6 eV, and some metals' were off by as large a share or more. A small shift whose initial- and final-state parts nearly cancel can be off by a larger one. A member with unlike atoms of an element gives the sort that its note names. Unless the quantity names an element, that atom can be of another element from one member to the next, as the one that binds comes first. Outside metals each face has its own zero, its vacuum level, so a change of binding energy between faces includes that of their potentials, and spectra wouldn't show it as it stands. Members can differ in their site and coverage, and their own records have the known errors."], "members": [{"member": "bare Cu(111)", "note": "1s of C in RuCpEt(CO)2, bonded to 2 H, C and Ru; counted from free RuCpEt(CO)2's C bonded to 2 H, C and Ru; its sort is unchecked against measurements", "r²SCAN": -0.5, "RPBE": -0.66, "PBEsol": -0.48}, {"member": "bare Mo(110)", "note": "1s of C in RuCpEt(CO)2, bonded to 2 H, C and Ru, and to Mo of the surface; counted from free RuCpEt(CO)2's C bonded to 2 H, C and Ru; its sort is unchecked against measurements", "r²SCAN": -0.79, "RPBE": -0.88, "PBEsol": -0.69}, {"member": "bare Ru(0001)", "note": "1s of C in RuCpEt(CO)2, bonded to 2 H, C and Ru; counted from free RuCpEt(CO)2's C bonded to 2 H, C and Ru; its sort is unchecked against measurements", "r²SCAN": -0.94, "RPBE": -1.01, "PBEsol": -0.83}, {"member": "bare W(110)", "note": "1s of C in RuCpEt(CO)2, bonded to 2 H, C and Ru, and to W of the surface; counted from free RuCpEt(CO)2's C bonded to 2 H, C and Ru; its sort is unchecked against measurements", "r²SCAN": -0.52, "RPBE": -0.64, "PBEsol": -0.5}], "agreement": {"margin": 0.1, "all methods": {"on_each_member's_sign": {"agree": 4, "disagree": 0}, "on_each_pair's_order": {"agree": 5, "disagree": 0, "too_close_to_tell": 1}}, "RPBE against r²SCAN": {"on_each_member's_sign": {"agree": 4, "disagree": 0}, "on_each_pair's_order": {"agree": 5, "disagree": 0, "too_close_to_tell": 1}, "mean_difference": -0.11, "mean_absolute_difference_as_percent_of_the_mean_size": 16.0, "mean_absolute_difference_in_changes_between_members_as_percent_of_their_mean_size": 18.9}, "PBEsol against r²SCAN": {"on_each_member's_sign": {"agree": 4, "disagree": 0}, "on_each_pair's_order": {"agree": 5, "disagree": 0, "too_close_to_tell": 1}, "mean_difference": 0.0625, "mean_absolute_difference_as_percent_of_the_mean_size": 9.1, "mean_absolute_difference_in_changes_between_members_as_percent_of_their_mean_size": 22.0}}}, {"quantity": "shift from free RuCpEt(CO)2's C bonded to 3 H and C, in eV", "methods_and_checks": ["Plane-wave PAW DFT in VASP 6.6.1, as the difference of total energies with and without a core hole, corrected on a surface for the hole's periodic images. Each functional takes the same structure, which r²SCAN+rVV10 in our DFT code relaxed, mostly from a learned potential's proposal. Each element's binding energies are tied to one measured line, so the functionals' agreement on their size shows little, and it's their changes between members that test them. The runs have a frozen core, and on our test molecules r²SCAN's 2p shifts of Al, Si, P and S were on average 6 to 7% larger than all-electron PySCF's, by up to 0.6 eV, and some metals' were off by as large a share or more. A small shift whose initial- and final-state parts nearly cancel can be off by a larger one. A member with unlike atoms of an element gives the sort that its note names. Unless the quantity names an element, that atom can be of another element from one member to the next, as the one that binds comes first. Outside metals each face has its own zero, its vacuum level, so a change of binding energy between faces includes that of their potentials, and spectra wouldn't show it as it stands. Members can differ in their site and coverage, and their own records have the known errors."], "members": [{"member": "bare Cu(111)", "note": "1s of C in RuCpEt(CO)2, bonded to 3 H and C; counted from free RuCpEt(CO)2's C bonded to 3 H and C; its sort is unchecked against measurements", "r²SCAN": -0.93, "RPBE": -1.1, "PBEsol": -0.95}, {"member": "bare Mo(110)", "note": "1s of C in RuCpEt(CO)2, bonded to 3 H and C; counted from free RuCpEt(CO)2's C bonded to 3 H and C; its sort is unchecked against measurements", "r²SCAN": -0.88, "RPBE": -0.99, "PBEsol": -0.83}, {"member": "bare Ru(0001)", "note": "1s of C in RuCpEt(CO)2, bonded to 3 H and C; counted from free RuCpEt(CO)2's C bonded to 3 H and C; its own record has a doubt; its sort is unchecked against measurements. With a hole in every cell the work function is under 2 eV, so the species probably draws too many electrons.", "r²SCAN": -0.55, "RPBE": -0.61, "PBEsol": -0.45}, {"member": "bare W(110)", "note": "1s of C in RuCpEt(CO)2, bonded to 3 H and C; counted from free RuCpEt(CO)2's C bonded to 3 H and C; its sort is unchecked against measurements", "r²SCAN": -0.65, "RPBE": -0.79, "PBEsol": -0.69}], "agreement": {"margin": 0.1, "all methods": {"on_each_member's_sign": {"agree": 4, "disagree": 0}, "on_each_pair's_order": {"agree": 4, "disagree": 0, "too_close_to_tell": 2}}, "RPBE against r²SCAN": {"on_each_member's_sign": {"agree": 4, "disagree": 0}, "on_each_pair's_order": {"agree": 4, "disagree": 0, "too_close_to_tell": 2}, "mean_difference": -0.12, "mean_absolute_difference_as_percent_of_the_mean_size": 15.9, "mean_absolute_difference_in_changes_between_members_as_percent_of_their_mean_size": 26.3}, "PBEsol against r²SCAN": {"on_each_member's_sign": {"agree": 4, "disagree": 0}, "on_each_pair's_order": {"agree": 4, "disagree": 0, "too_close_to_tell": 2}, "mean_difference": 0.0225, "mean_absolute_difference_as_percent_of_the_mean_size": 7.0, "mean_absolute_difference_in_changes_between_members_as_percent_of_their_mean_size": 35.8}}}, {"quantity": "shift from the substrate's own line, of a surface atom that the species has changed, in eV", "methods_and_checks": ["Plane-wave PAW DFT in VASP 6.6.1, as the difference of total energies with and without a core hole, corrected on a surface for the hole's periodic images. Each functional takes the same structure, which r²SCAN+rVV10 in our DFT code relaxed, mostly from a learned potential's proposal. Each element's binding energies are tied to one measured line, so the functionals' agreement on their size shows little, and it's their changes between members that test them. The runs have a frozen core, and on our test molecules r²SCAN's 2p shifts of Al, Si, P and S were on average 6 to 7% larger than all-electron PySCF's, by up to 0.6 eV, and some metals' were off by as large a share or more. A small shift whose initial- and final-state parts nearly cancel can be off by a larger one. A member with unlike atoms of an element gives the sort that its note names. Unless the quantity names an element, that atom can be of another element from one member to the next, as the one that binds comes first. Outside metals each face has its own zero, its vacuum level, so a change of binding energy between faces includes that of their potentials, and spectra wouldn't show it as it stands. Members can differ in their site and coverage, and their own records have the known errors."], "members": [{"member": "bare Cu(111)", "note": "2p3/2 of surface Cu bonded to 9 Cu, and to C of the species; its sort is unchecked against measurements", "r²SCAN": 0.45, "RPBE": 0.42, "PBEsol": 0.42}, {"member": "bare Mo(110)", "note": "3d5/2 of surface Mo bonded to 10 Mo, and to C of the species; its sort is unchecked against measurements", "r²SCAN": -0.34, "RPBE": -0.34, "PBEsol": -0.35}, {"member": "bare Ru(0001)", "note": "3d5/2 of surface Ru bonded to 9 Ru, and to C of the species; its sort is unchecked against measurements", "r²SCAN": -0.3, "RPBE": -0.28, "PBEsol": -0.26}, {"member": "bare W(110)", "note": "4f7/2 of surface W bonded to 10 W, and to C of the species; its sort is unchecked against measurements", "r²SCAN": -0.41, "RPBE": -0.4, "PBEsol": -0.4}], "agreement": {"margin": 0.1, "all methods": {"on_each_member's_sign": {"agree": 4, "disagree": 0}, "on_each_pair's_order": {"agree": 4, "disagree": 0, "too_close_to_tell": 2}}, "RPBE against r²SCAN": {"on_each_member's_sign": {"agree": 4, "disagree": 0}, "on_each_pair's_order": {"agree": 4, "disagree": 0, "too_close_to_tell": 2}, "mean_difference": 0.0, "mean_absolute_difference_as_percent_of_the_mean_size": 4.0, "mean_absolute_difference_in_changes_between_members_as_percent_of_their_mean_size": 6.1}, "PBEsol against r²SCAN": {"on_each_member's_sign": {"agree": 4, "disagree": 0}, "on_each_pair's_order": {"agree": 4, "disagree": 0, "too_close_to_tell": 2}, "mean_difference": 0.0025, "mean_absolute_difference_as_percent_of_the_mean_size": 6.0, "mean_absolute_difference_in_changes_between_members_as_percent_of_their_mean_size": 8.8}}}]}